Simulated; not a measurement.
{"formula": "Zr2TiAgO", "space_group": "P4/mmm", "property": "orbital make-up of the electronic states", "method": {"name": "r²SCAN, with Löwdin's projections of the states", "program": "our DFT code", "known_error": "In our tests on 61 crystals, our DFT code and VASP agreed within 0.05 eV on a centre and 1 point on a share nine times in ten, but another choice of orbitals often changes a share by 10 to 60% of itself, and typically moves a centre by 0.1 eV, or by 0.3 for an early metal's d and 0.7 for a metal's p."}, "notes": ["Our DFT code projects the states on free atoms' orbitals, made orthogonal by Löwdin's method, and our own script averages over energy, so counts and shares are approximate.", "A shell's centre is the mean energy of the middle 80% of its filled states, over all its element's atoms, and its marks are the means around their 10% and 90% points. Its count includes its share of the bonds, so a formally empty shell has one too.", "What a shell has below the lowest energy that is counted, as in the 2s bands of N, O and F, is left out, so its count can be short.", "Energies are from the Fermi level, and states are counted down to −12 eV. A shell may have gaps between its marks, so its centre is a mean and needn't be a level. Weight in a distant band can pull a mark far out, and the centre too.", "Densities of states are of both spins, and are converged to about 5%, except beside narrow peaks and in dips. Those at the Fermi level are averaged over about 0.1 eV, so beside a steep edge they take in its tail.", "The rest of the states lies in shells that aren't named, such as most elements' outer s, or in no orbital, as between the atoms. Most metals' empty p shells aren't projected on, so their neighbours' counts and shares take in part of that weight.", "The remaining notes are on the crystal's structure and ground state.", "r²SCAN can give a metal moments that are too large, or that the real one lacks, and can choose the wrong order."], "values": {"filled_shells": {"Zr 4d": {"electrons_per_atom": 3.1, "centre_eV": -1.95, "lower_mark_eV": -6.5, "upper_mark_eV": -0.4}, "Ti 3d": {"electrons_per_atom": 2.8, "centre_eV": -1.49, "lower_mark_eV": -6.4, "upper_mark_eV": -0.3}, "Ag 4d": {"electrons_per_atom": 9.7, "centre_eV": -5.19, "lower_mark_eV": -5.4, "upper_mark_eV": -4.6}, "O 2p": {"electrons_per_atom": 4.8, "centre_eV": -7.69, "lower_mark_eV": -8.5, "upper_mark_eV": -6.7}}, "states_at_the_fermi_level_per_eV_per_atom": 0.6, "mean_states_per_eV_per_atom_in_ranges_from_the_fermi_level": {"−1.5 to 0 eV": 0.81, "−0.3 to 0 eV": 0.54, "0 to 0.3 eV": 0.61, "0 to 1.5 eV": 0.78}, "shares_at_the_fermi_level_percent": {"Zr 4d": 59, "Ti 3d": 25, "Ag 4d": 4, "O 2p": 1, "the rest": 10}, "states_at_the_fermi_level_per_eV_per_atom_of_its_element": {"Zr 4d": 0.89, "Ti 3d": 0.77, "Ag 4d": 0.13, "O 2p": 0.045}}, "structure": {"cell": {"a": 4.512, "c": 4.049}, "sites": [["Zr", "2e", 0, 0.5, 0.5], ["Ti", "1a", 0, 0, 0], ["Ag", "1c", 0.5, 0.5, 0], ["O", "1b", 0, 0, 0.5]], "relaxed_in": "r²SCAN", "starting_structure": "a calculated one from the Alexandria database"}, "ground_state": {"method": "r²SCAN", "program": "our DFT code", "energy_above_hull_meV_per_atom": 103, "magnetic_order": "antiferromagnetic"}, "notes_on_the_results": {"notes": ["Within 1.5 eV of the Fermi level the density of states, per eV and atom and averaged over about 0.1 eV, is highest (1.18) at −0.55 eV. It stays above half of that from −1.73 to −0.38 eV, which reaches beyond those 1.5 eV. Within 1.5 eV of the Fermi level it is lowest (0.51) at −0.25 eV."]}, "run_times": {"this_property": ["Our DFT code, r²SCAN single point with density of states (10 atoms, 320 k-points, 1,800-point k-mesh for the density of states, spin-polarised): 23 s on 16 vCPUs (Intel Xeon)."]}}